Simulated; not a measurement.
{"material": "amorphous As₃₁Sb₂₆S₂₅Se₁₈", "family": "infrared chalcogenide glasses", "design": {"base": "S", "second": "As", "second_percent": 31, "third": "Se", "third_percent": 18, "fourth": "Sb", "fourth_percent": 26}, "nominal_atomic_percent": {"As": 31.0, "S": 25.0, "Sb": 26.0, "Se": 18.0}, "method": "One cell of this glass, which learned potentials quenched from the melt and DFT then relaxed. One cell's values scatter about the glass's. The melts were cooled under a load, which was chosen to bring six trial glasses near their measured densities. So fast a quench leaves more disorder than a real glass has, and the composition may really crystallise or unmix. VASP then calculated the cells in r²SCAN+rVV10 at one k-point, without spin. A cell counts as relaxed if no force is over 0.15 eV/Å. A learned potential proposes how the ions follow a strain or a field, and directions in which it slides are pinned. That can leave one cell's modulus a fifth too high. The moduli are Voigt's averages, an upper bound. Neighbours are counted within 0.4 Å of the sum of their covalent radii but not across four-membered rings, and their means are over the atoms. The mean bond length averages each kind of bond's median. The formation energy is from the elements' crystals and molecules, whose runs had their own cutoff and k-meshes, with no correction. The electrons' responses are plain r²SCAN's. The spectrum is of independent electrons on a finer mesh, with the empty bands raised by HSE06's shift. Tauc's line is fitted where α is 100,000 to 400,000 per cm. The index is at 1550 nm, from that spectrum alone. The index leaves out the defects' absorption, below the Tauc gap or under 0.25 eV in r²SCAN. A nearly gapless cell's index can be a fifth from the others'.", "check_against_measurements": {"summary": "Against measurements on chalcogenide films and glasses, this method's mean error, and its root-mean-square error in a change, were: density 3% low and 4% (32 cases, and 1 with no value); Young's modulus 14% low and 20% (32 cases); index 7% high and 11% (18 cases); dielectric constant κ 4% high and 24% (8 cases, and 2 with no value); Tauc gap 22% low and 29% (27 cases). Over amorphous materials of all sorts, they were 1% high and 2% for 50 bond lengths, and 1% high and 13% for 53 coordination numbers. Between like materials the Tauc gap did no better than predicting no change. There were too few cases to judge dielectric constant κ. No formation energy or thermal conductivity was compared.", "properties": {"density": {"bar": "met", "least_change_taken_as_resolved": "10%"}, "Young's modulus": {"bar": "missed, with an error in a change of 20%, against a bar of 13% and 44% for predicting no change", "least_change_taken_as_resolved": "22%"}, "refractive index": {"bar": "missed, with an error in a change of 11%, against a bar of 3.5% and 22% for predicting no change", "least_change_taken_as_resolved": "13%"}, "mean bond length": {"bar": "missed, with an error in a change of 2.7% among films, against a bar of 2% and 22% for predicting no change", "least_change_taken_as_resolved": "4%"}, "mean coordination number": {"bar": "missed, with an error in a change of 13% (15% among films), against a bar of 10% and 69% for predicting no change", "least_change_taken_as_resolved": "17%"}}, "failed": {"Tauc gap, between like materials": "an error in a change of 29%, against a bar of 9% and 24% for predicting no change"}}, "atoms_in_the_cell": {"As": 30, "S": 25, "Sb": 26, "Se": 18}, "density_g_per_cm3": 4.559, "mean_coordination": 2.646, "mean_bond_length_angstrom": 2.527, "formation_energy_ev_per_atom": -0.078, "refractive_index": 3.267, "tauc_gap_ev": 1.302, "electronic_dielectric_constant": 9.651, "hse06_gap_between_levels_at_gamma_ev": 1.073, "failures": ["It gave no ions' response. The learned potential, which proposes the ions' moves, kept sliding into other minima.", "It gave no elastic constants. The learned potential, which proposes the ions' moves, kept sliding into other minima."], "structure_from_the_learned_potential": {"cubic_cell_side_angstrom": 14.119, "positions_angstrom": {"As": [[2.209, 4.146, 12.153], [13.478, 10.725, 8.085], [0.778, 8.049, 10.161], [0.79, 0.736, 13.776], [0.301, 3.504, 10.728], [1.294, 11.742, 9.203], [0.924, 6.214, 12.796], [1.541, 3.078, 0.163], [12.694, 0.604, 9.768], [9.784, 6.472, 8.977], [3.644, 11.61, 12.841], [9.805, 7.942, 10.97], [3.738, 2.26, 1.057], [3.719, 5.83, 0.91], [13.372, 9.521, 11.414], [5.418, 11.838, 5.637], [11.844, 10.764, 9.911], [13.039, 5.366, 11.618], [10.331, 5.188, 5.806], [0.816, 4.821, 8.639], [2.867, 6.296, 8.942], [1.798, 8.332, 7.888], [2.474, 13.75, 1.11], [4.801, 13.053, 3.466], [0.707, 11.516, 11.559], [10.748, 5.611, 13.903], [0.893, 0.043, 9.151], [5.118, 4.096, 2.013], [13.223, 6.465, 9.409], [12.196, 5.168, 4.131]], "S": [[12.031, 1.394, 4.673], [12.227, 3.894, 0.292], [8.47, 1.875, 0.518], [3.843, 8.776, 5.408], [4.258, 5.708, 7.162], [7.509, 10.863, 11.821], [5.256, 11.35, 0.351], [4.075, 9.651, 11.798], [0.853, 10.672, 4.949], [3.205, 2.732, 8.788], [4.908, 5.987, 13.15], [6.708, 9.929, 3.296], [4.484, 7.699, 2.029], [10.144, 3.32, 11.433], [3.852, 0.763, 4.376], [9.217, 11.338, 5.806], [6.581, 6.453, 4.682], [9.325, 5.225, 1.571], [9.544, 8.269, 3.878], [1.191, 8.048, 2.765], [8.994, 9.115, 0.517], [11.348, 13.852, 8.094], [6.107, 2.393, 6.816], [9.375, 12.703, 0.494], [7.36, 13.074, 8.64]], "Sb": [[7.055, 6.256, 9.376], [7.125, 13.886, 0.167], [14.055, 5.496, 1.088], [5.286, 1.341, 8.922], [13.538, 3.255, 5.456], [8.937, 1.944, 9.811], [13.246, 12.472, 2.585], [9.512, 10.5, 2.546], [4.092, 6.57, 4.502], [6.115, 9.319, 13.22], [2.737, 9.877, 3.453], [12.442, 12.77, 11.612], [10.349, 1.409, 13.048], [3.829, 3.295, 6.509], [10.206, 1.623, 6.305], [5.232, 11.761, 9.166], [13.62, 8.648, 4.459], [7.14, 7.606, 2.545], [10.68, 3.448, 2.637], [9.703, 10.847, 13.01], [6.544, 4.096, 13.785], [12.769, 12.682, 6.401], [7.645, 13.219, 6.166], [1.559, 0.443, 3.566], [8.811, 9.868, 9.338], [7.893, 9.177, 5.561]], "Se": [[6.845, 0.048, 2.798], [4.454, 13.299, 11.109], [12.977, 0.563, 1.125], [5.001, 2.047, 13.151], [11.164, 3.695, 7.578], [1.137, 11.681, 1.162], [8.853, 3.576, 4.723], [12.048, 10.435, 1.55], [4.002, 12.99, 7.19], [1.148, 2.996, 3.454], [0.642, 0.194, 6.794], [0.417, 7.064, 6.35], [6.513, 8.671, 8.763], [6.68, 2.951, 10.504], [7.819, 6.891, 11.83], [8.986, 14.008, 11.412], [10.071, 8.343, 7.486], [12.17, 7.332, 0.661]]}}, "structure_relaxed_by_dft": {"cubic_cell_side_angstrom": 14.064, "positions_angstrom": {"As": [[2.121, 4.244, 12.029], [13.54, 10.638, 8.088], [0.965, 7.941, 10.206], [0.766, 0.708, 13.638], [0.143, 3.618, 10.7], [1.36, 11.734, 9.191], [0.882, 6.272, 12.866], [1.512, 3.069, 0.058], [12.585, 0.449, 9.867], [9.876, 6.534, 8.649], [3.664, 11.447, 12.847], [9.812, 7.966, 10.828], [3.724, 2.22, 0.906], [3.705, 5.768, 0.794], [13.546, 9.431, 11.508], [5.388, 11.699, 5.668], [11.954, 10.564, 9.946], [12.92, 5.533, 11.597], [11.398, 5.49, 6.562], [0.758, 4.861, 8.591], [2.948, 6.219, 8.881], [2.034, 8.367, 7.961], [2.414, 13.62, 1.028], [4.728, 12.837, 3.494], [0.874, 11.46, 11.564], [10.608, 5.654, 13.965], [0.869, 0.066, 9.187], [5.101, 4.006, 1.906], [13.199, 6.619, 9.333], [12.219, 5.22, 4.217]], "S": [[11.999, 1.406, 4.606], [12.07, 3.904, 0.231], [8.236, 1.878, 0.593], [3.829, 8.72, 5.297], [4.157, 5.578, 6.986], [7.47, 10.863, 11.689], [5.318, 11.09, 0.351], [4.044, 9.565, 11.634], [0.983, 10.764, 4.961], [3.14, 2.729, 8.907], [4.9, 5.99, 12.998], [6.645, 9.84, 3.266], [4.398, 7.668, 1.915], [10.172, 3.274, 11.502], [3.823, 0.67, 4.303], [9.13, 11.284, 5.748], [6.476, 6.308, 4.602], [9.137, 5.192, 1.633], [9.48, 8.196, 3.734], [1.059, 8.002, 2.837], [8.77, 9.091, 0.434], [11.238, 13.608, 8.263], [5.945, 2.284, 6.8], [9.266, 12.734, 0.469], [7.252, 13.085, 8.614]], "Sb": [[7.124, 6.349, 8.951], [6.981, 13.771, 0.221], [13.911, 5.371, 1.143], [5.273, 1.407, 9.018], [13.557, 3.275, 5.429], [8.957, 2.039, 9.796], [13.016, 12.454, 2.422], [9.265, 10.442, 2.509], [3.998, 6.515, 4.348], [6.14, 9.166, 13.006], [2.682, 9.8, 3.336], [12.499, 12.559, 11.667], [10.166, 1.358, 13.119], [3.635, 3.139, 6.565], [10.069, 1.739, 6.125], [5.153, 11.711, 9.221], [13.615, 8.783, 4.642], [7.123, 7.497, 2.515], [10.517, 3.506, 2.92], [9.666, 10.81, 12.966], [6.564, 4.047, 13.628], [12.657, 12.636, 6.514], [7.568, 13.18, 6.151], [1.507, 0.416, 3.483], [8.886, 9.978, 9.28], [7.894, 9.072, 5.555]], "Se": [[6.854, 13.787, 2.888], [4.374, 13.225, 11.202], [12.993, 0.721, 1.182], [4.927, 2.132, 12.884], [11.538, 3.358, 7.668], [1.024, 11.613, 1.092], [8.764, 3.565, 4.853], [11.815, 10.491, 1.262], [3.894, 12.818, 7.174], [1.259, 2.954, 3.351], [0.546, 0.266, 6.839], [0.511, 7.18, 6.479], [6.588, 8.86, 8.539], [6.699, 3.189, 10.381], [7.802, 6.798, 11.444], [8.821, 14.014, 11.377], [10.141, 8.523, 7.322], [12.089, 7.285, 0.845]]}}, "run_times": ["melt and quench on a learned NEP in LAMMPS, and an anneal on PET-MAD-S 1.6, 6 runs (99 to 101 atoms): 1,180 to 1,741 s each on 4 vCPUs (AMD EPYC).", "r²SCAN+rVV10 relaxation in VASP, 6 runs (99 to 101 atoms): 546 to 2,107 s each on 16 vCPUs (AMD EPYC).", "r²SCAN response to a field in VASP, 3 runs (99 to 101 atoms): 2,038 to 9,328 s each on 16 vCPUs (AMD EPYC, Intel Xeon).", "r²SCAN+rVV10 force constants in VASP, with no result: 247 s on 16 vCPUs (AMD EPYC).", "r²SCAN+rVV10 elastic constants in VASP, with no result: 228 s on 16 vCPUs (AMD EPYC).", "HSE06 levels in VASP, 4 runs (99 to 101 atoms): 142 to 198 s each on 16 vCPUs (AMD EPYC).", "r²SCAN optical spectrum in VASP, 4 runs (99 to 101 atoms): 413 to 1,101 s each on 16 vCPUs (AMD EPYC, Intel Xeon).", "r²SCAN+rVV10 elastic constants in VASP, 5 runs (99 to 101 atoms): 720 to 1,251 s each on 16 vCPUs (AMD EPYC, Intel Xeon).", "r²SCAN response to a field in VASP, with no result: 101 s on 16 vCPUs (AMD EPYC).", "r²SCAN+rVV10 force constants in VASP (101 atoms): 829 s on 16 vCPUs (AMD EPYC)."]}